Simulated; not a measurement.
{"formula": "C12H18N2Zn", "space_group": "P-1", "property": "band gap", "method": {"name": "HSE06, without phonons or spin–orbit coupling, but for the values that name the coupling", "program": "dft", "known_error": ""}, "notes": ["HSE06's band edges were sought on its k-mesh, at points where the ground state's bands lie at or near their edges, and where its own levels pointed to a narrower gap. So a place that symmetry doesn't fix is usually taken from those bands, and is only rough.", "Coordinates of k are in the reciprocal axes of the conventional cell."], "structure": {"cell": {"a": 8.236, "b": 8.63, "c": 9.144, "alpha": 105.19, "beta": 103.45, "gamma": 105.27}, "sites": [["N", "2i", 0.1829, 0.0558, 0.3198], ["N", "2i", 0.1886, 0.9971, 0.5996], ["H", "2i", 0.0067, 0.5915, 0.8162], ["H", "2i", 0.0861, 0.1232, 0.1187], ["H", "2i", 0.1007, 0.5928, 0.1462], ["H", "2i", 0.0796, 0.4059, 0.503], ["H", "2i", 0.1572, 0.5867, 0.3436], ["H", "2i", 0.1468, 0.8986, 0.7834], ["H", "2i", 0.2, 0.389, 0.9849], ["H", "2i", 0.2232, -0.0018, 0.0968], ["H", "2i", 0.2156, 0.5935, 0.6676], ["H", "2i", 0.3002, 0.578, 0.9504], ["H", "2i", 0.2937, 0.4215, 0.6145], ["H", "2i", 0.3299, 0.3789, 0.2723], ["H", "2i", 0.358, 0.3948, 0.883], ["H", "2i", 0.3825, 0.7629, 0.2513], ["H", "2i", 0.449, 0.2748, 0.1697], ["H", "2i", 0.4253, 0.8002, 0.6026], ["H", "2i", 0.4955, 0.0865, 0.9452], ["H", "2i", 0.4639, 0.6206, 0.4934], ["Zn", "2i", 0.0073, 0.8723, 0.3605], ["C", "2i", 0.047, 0.5501, 0.2332], ["C", "2i", 0.099, 0.3795, 0.738], ["C", "2i", 0.1753, 0.4526, 0.6237], ["C", "2i", 0.2051, 0.1038, 0.1813], ["C", "2i", 0.2469, 0.437, 0.8972], ["C", "2i", 0.2412, 0.9782, 0.7452], ["C", "2i", 0.3281, 0.137, 0.4419], ["C", "2i", 0.3398, 0.1047, 0.5879], ["C", "2i", 0.3708, 0.2666, 0.2502], ["C", "2i", 0.4205, 0.0737, 0.8264], ["C", "2i", 0.4719, 0.2563, 0.4092], ["C", "2i", 0.4838, 0.1543, 0.7258]], "relaxed_in": "r²SCAN+rVV10", "starting_structure": "a measured one from the Crystallography Open Database"}, "values": {"band_gap_eV": 3.39, "gap_type": "indirect, but nearly direct", "valence_top_at": "near k = (0.26, −0.62, 0.27)", "conduction_bottom_at": "near k = (0.43, 0.27, −0.56)", "least_direct_gap_eV": 3.41, "least_direct_gap_at": "near k = (−0.6, 0.35, 0.25)", "band_gap_with_spin_orbit_eV": 3.39}, "ground_state": {"method": "r²SCAN+rVV10", "program": "dft", "energy_above_hull_meV_per_atom": 135, "band_gap_eV": 2.59, "magnetic_order": "none"}, "notes_on_the_results": {"notes": ["At their nearest, the two edges' k-points lie 0.20 Å⁻¹ apart.", "Spin–orbit coupling doesn't change the gap in r²SCAN on this structure, and so is taken not to change HSE06's.", "The remaining notes are on the crystal's structure and ground state.", "Its volume ends 5% smaller than in the measured structure from which it began. The calculation leaves out thermal and zero-point expansion."]}, "run_times": {"this_property": ["HSE06 single point with band energies (66 atoms, 3×3×3 k-mesh, bands at 10 k-points): 53 s on 32 vCPUs (Intel Xeon).", "r²SCAN single point, 2 runs (66 atoms): 8 s (3×3×3 k-mesh) and 27 s (80 k-points) on 16 vCPUs.", "r²SCAN single point with band energies, 3 runs (66 atoms, 3×3×3 k-mesh): from 15 s (bands at 75 k-points) to 41 s (bands at 15 k-points) on 16 vCPUs, summing to 73 s.", "r²SCAN+SOC single point with band energies (66 atoms, 3×3×3 k-mesh, with a search for the band edges over many further k-points): 21 s on 16 vCPUs (AMD EPYC).", "Together these used 63 vCPU-minutes.", "Of these, the runs added for a study of the band edges with spin–orbit coupling (methods run: r²SCAN, r²SCAN+SOC) used 34 vCPU-minutes.", "A calculation may also rest on runs that weren't added for it."]}}